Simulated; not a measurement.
{"formula": "Sr2AuGaN", "space_group": "P2_1/m", "property": "Bader charges", "method": {"name": "r²SCAN, with Bader's analysis of the density", "program": "our DFT code", "known_error": "In our tests on over 100 crystals, our DFT code's and VASP's mean charges of an element differed by 0.01 e in the median, and by about 0.3 e at most, in perchlorates, where our DFT code's match a calculation with all the electrons."}, "notes": ["A Bader charge is not an oxidation state: in a salt it's usually smaller, and in an alloy it also counts how the atoms share the space.", "Our own script averages the atoms' charges, and gives any maximum of the density on a bond between two like atoms of a non-metal or metalloid to those atoms.", "Electrons between the atoms, as in an electride, count as an atom's unless the density has a maximum there.", "The values leave out spin–orbit coupling."], "values": {"mean_charges_e": {"Sr": 1.42, "Au": -1.42, "Ga": 0.39, "N": -1.8}, "mean_basin_volumes_Å3": {"Sr": 19.8, "Au": 38.4, "Ga": 20.1, "N": 19.8}}, "structure": {"cell": {"a": 7.269, "b": 4.098, "c": 8.322, "beta": 108.07}, "sites": [["Sr", "2e", 0.1802, 0.25, 0.3891], ["Sr", "2e", 0.191, 0.25, 0.9525], ["Au", "2e", 0.6729, 0.25, 0.2979], ["Ga", "2e", 0.553, 0.25, 0.748], ["N", "2e", 0.8232, 0.25, 0.832]], "relaxed_in": "r²SCAN", "starting_structure": "a calculated one from the Alexandria database"}, "ground_state": {"method": "r²SCAN", "program": "our DFT code", "energy_above_hull_meV_per_atom": 51, "magnetic_order": "none"}, "run_times": {"this_property": ["Our DFT code, r²SCAN single point with Bader charges (10 atoms, 360 k-points): 20 s on 16 vCPUs (Intel Xeon)."]}}